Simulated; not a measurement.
{"formula": "Sn(PF6)F", "space_group": "P1", "property": "point defect", "of": {"defect": "Yb on Sn's site", "site": ["Sn", "1a", 0, 0, 0]}, "method": {"name": "r²SCAN+rVV10 supercell at one k-point, searched from several starting structures in PBEsol, corrected for its size, and set against HSE06's band edges", "program": "VASP 6.6.1, with our DFT code for the band edges and the permittivity, and pydefect 0.10.1 for the correction", "known_error": "Levels of a 4f shell weren't checked against measurement, but in r²SCAN Eu's lay 1.1 and 2.9 eV nearer the valence band, in two crystals, than an empirical model of spectra puts them; formation energies were 0.5 eV off for Schottky and Frenkel pairs, nearly all in halides, and a like calculation of neutral oxygen vacancies was 0.8 eV off."}, "notes": ["Charges from +2 to −2 were calculated, in a supercell of 90 atoms whose images lie 10.4 Å apart. There, at one mean-value k-point, away from Γ, VASP relaxed 14 defect structures with PBEsol, and then, with r²SCAN+rVV10, the best at each charge that the defect held. A relaxation stops, often at its first step in the second functional, once it is predicted to gain under 4 meV more in the first or 8 meV in the second, and that gain is counted. One that runs out of steps may have up to 50 meV left. The size correction (after Kumagai and Oba) uses a static permittivity of 10.9 to 17.9 by axis. Of two sites it is on the one that is lowest at a charge of 0, by 0.01 eV in PBEsol. Its other charges were started only there, and on another site its levels may differ.", "An electron that might trap itself beside it wasn't sought. Only the nearest neighbours are listed, so longer bonds may be left out.", "The remaining notes are on the crystal's structure and ground state.", "The gap of a halide in r²SCAN+rVV10 is typically 25 to 35% too narrow, by our tests."], "caution": "Some of these results are doubtful; see the notes after them.", "structure": {"cell": {"a": 4.697, "b": 6.998, "c": 7.218, "alpha": 105.32, "beta": 103.42, "gamma": 90.5}, "sites": [["Sn", "1a", 0, 0, 0], ["Sn", "1a", 0.3491, 0.6933, 0.597], ["P", "1a", 0.5954, 0.5394, 0.0864], ["P", "1a", 0.887, 0.158, 0.5167], ["F", "1a", 0.0279, 0.9495, 0.4279], ["F", "1a", 0.0847, 0.1621, 0.7375], ["F", "1a", 0.1533, 0.2774, 0.4795], ["F", "1a", 0.3365, 0.4197, 0.1269], ["F", "1a", 0.3923, 0.5331, 0.8649], ["F", "1a", 0.4656, 0.7466, 0.1751], ["F", "1a", 0.5396, 0.9243, 0.868], ["F", "1a", 0.627, 0.0338, 0.5547], ["F", "1a", 0.6955, 0.1438, 0.2962], ["F", "1a", 0.7233, 0.3342, 0.9894], ["F", "1a", 0.7583, 0.3624, 0.6064], ["F", "1a", 0.8007, 0.5497, 0.301], ["F", "1a", 0.8573, 0.6612, 0.0399], ["F", "1a", 0.986, 0.7701, 0.7274]], "relaxed_in": "r²SCAN+rVV10", "starting_structure": "a guess, made by putting other elements into another crystal's structure, and relaxing or resizing it with learned potentials"}, "values": {"stable_charges": null, "transition_levels": null, "formation_energy_with_fermi_level_at_valence_band_top_eV": null, "formation_energy_with_fermi_level_in_mid_gap_eV": null}, "ground_state": {"method": "r²SCAN+rVV10", "program": "our DFT code", "energy_above_hull_meV_per_atom": 0, "magnetic_order": "none"}, "notes_on_the_results": {"notes": ["The band edges are HSE06's, by our DFT code, 6.2 eV apart. Aligned by the mean electrostatic potential, HSE06's valence-band top lies 0.47 eV below r²SCAN+rVV10's, and its conduction-band bottom 0.40 eV above r²SCAN+rVV10's, whose gap is 5.38 eV with the supercell's settings. These values leave out spin–orbit coupling, which narrows the ground state's gap by 0.05 eV. Unless it is said below, a deep level stays put while those edges move, so its depth changes by that edge's shift.", "The defect's levels aren't settled, since at a charge of +2, +1, −1 and −2 a run didn't finish or didn't settle.", "The study goes on without counting those runs of the defect, so none of the numbers below is settled. That leaves no calculated state at a charge of +2, +1, −1 and −2, though one there may be stable. It may lie far lower, so any formation energy below may be far too high, and any charge beyond those that were calculated is a guess. The states that are counted give no level in the gap.", "At a charge of 0, it has 8 F at 2.34 to 2.79 Å, where Sn had 5 F at 2.15 to 2.70 Å.", "Formation energy, not settled: 1.11 eV with the Fermi level in mid-gap (1.11 eV at the valence-band top and 1.11 eV at the conduction-band bottom), under the conditions of growth that favour the defect most, with chemical potentials, counted from the elements at 0 K, of −6.60 eV for Yb and −0.92 eV for Sn, in equilibrium with elemental P, solid PF₅ from the Materials Project and solid YbF₃ from the Materials Project.", "At a charge of +2, +1, 0, −1 and −2 at least one starting structure didn't settle, or rearranged the whole cell, and is left out. Where Yb has a partly filled d or f shell, its levels are less sure, since r²SCAN misplaces such a shell. Spin–orbit coupling is left out, though it is strong in the f shell of Yb. Not every starting structure settled in the search for a distortion that traps a hole at a charge of 0, so a lower state at a charge of +1 may have been missed."]}, "run_times": {"this_property": ["Our DFT code, r²SCAN single point (18 atoms, 45 k-points): 16 s on 4 vCPUs (AMD EPYC).", "Our DFT code, r²SCAN single point (18 atoms, 200 k-points): 14 s on 16 vCPUs (AMD EPYC).", "Our DFT code, r²SCAN single point with band energies, 3 runs (18 atoms, 45 k-points): from 6 s (bands at 30 k-points) to 20 s (bands at 170 k-points) on 16 vCPUs, summing to 37 s.", "Our DFT code, HSE06 single point with band energies (18 atoms, 36 k-points, bands at 2 k-points): 2.1 min on 16 vCPUs (Intel Xeon).", "Our DFT code, r²SCAN single point with band energies (18 atoms, 96 k-points, bands at 4 k-points): 6 s on 16 vCPUs (AMD EPYC).", "Our DFT code, r²SCAN DFPT Γ-point phonons, permittivity and Born charges with their ground state (18 atoms, 45 k-points, further k-points of its own for the field's response): 96 s on 16 vCPUs (Intel Xeon).", "pydefect, finite-size charge corrections, 5 runs: 2 s each on 4 vCPUs, summing to 10 s.", "Its runs, timed or not, include those on the perfect crystal, and any on an element, but not those behind its hull of competing phases."]}}